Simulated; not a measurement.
{"formula": "C5H6O2S3Se", "space_group": "P2_1/c", "property": "electric field gradients and quadrupole couplings", "method": {"name": "r²SCAN+rVV10", "program": "dft", "known_error": "In our tests on 74 crystals, 83 quadrupole couplings of various elements lay typically 10% from the measured ones, and within 25% four times in five, though small ones can be far off."}, "notes": ["The gradients are for atoms at rest. Vzz is the tensor's principal value of largest size. A coupling is the size of eQVzz/h, for the isotope's tabulated quadrupole moment Q (Stone, IAEA, INDC(NDS)-0833, 2021). A site's number counts its element's sites in the structure's order.", "Our tests had no ²H. Where water or a CH₃, NH₃ or NH₄ group turns, a measured coupling is an average, and can be far smaller."], "caution": "Some of these results are doubtful; see the notes after them.", "values": {"sites": {"C1": {"Vzz_1e21_V_per_m2": 2.2, "asymmetry": 0.77}, "C2": {"Vzz_1e21_V_per_m2": 2.51, "asymmetry": 0.8}, "C3": {"Vzz_1e21_V_per_m2": 1.97, "asymmetry": 0.76}, "C4": {"Vzz_1e21_V_per_m2": 2.11, "asymmetry": 0.66}, "C5": {"Vzz_1e21_V_per_m2": 2.36, "asymmetry": 0.78}, "H1": {"Vzz_1e21_V_per_m2": 2.65, "asymmetry": 0.03, "isotope": "2H", "quadrupole_coupling_size_MHz": 0.183, "highest_NQR_line_MHz": 0.138}, "H2": {"Vzz_1e21_V_per_m2": 2.63, "asymmetry": 0.02, "isotope": "2H", "quadrupole_coupling_size_MHz": 0.182, "highest_NQR_line_MHz": 0.138}, "H3": {"Vzz_1e21_V_per_m2": 2.59, "asymmetry": 0.02, "isotope": "2H", "quadrupole_coupling_size_MHz": 0.179, "highest_NQR_line_MHz": 0.135}, "H4": {"Vzz_1e21_V_per_m2": 2.67, "asymmetry": 0.02, "isotope": "2H", "quadrupole_coupling_size_MHz": 0.184, "highest_NQR_line_MHz": 0.139}, "H5": {"Vzz_1e21_V_per_m2": 2.73, "asymmetry": 0.03, "isotope": "2H", "quadrupole_coupling_size_MHz": 0.189, "highest_NQR_line_MHz": 0.143}, "H6": {"Vzz_1e21_V_per_m2": 2.65, "asymmetry": 0.02, "isotope": "2H", "quadrupole_coupling_size_MHz": 0.183, "highest_NQR_line_MHz": 0.138}, "O1": {"Vzz_1e21_V_per_m2": 12.4, "asymmetry": 0.11, "Vzz_axis": "towards a neighbouring S", "isotope": "17O", "quadrupole_coupling_size_MHz": 7.65, "highest_NQR_line_MHz": 2.29}, "O2": {"Vzz_1e21_V_per_m2": 12.2, "asymmetry": 0.07, "Vzz_axis": "towards a neighbouring S", "isotope": "17O", "quadrupole_coupling_size_MHz": 7.55, "highest_NQR_line_MHz": 2.26}, "Se": {"Vzz_1e21_V_per_m2": 45.4, "asymmetry": 0.99}, "S1": {"Vzz_1e21_V_per_m2": -1.1, "asymmetry": 0.82, "isotope": "33S", "quadrupole_coupling_size_MHz": 1.85, "highest_NQR_line_MHz": 1.02}, "S2": {"Vzz_1e21_V_per_m2": 18.7, "asymmetry": 0.98, "isotope": "33S", "quadrupole_coupling_size_MHz": 31.4, "highest_NQR_line_MHz": 18.0}, "S3": {"Vzz_1e21_V_per_m2": 19.3, "asymmetry": 0.96, "isotope": "33S", "quadrupole_coupling_size_MHz": 32.5, "highest_NQR_line_MHz": 18.6}}}, "structure": {"cell": {"a": 11.843, "b": 6.595, "c": 10.544, "beta": 98.85}, "sites": [["C", "4e", 0.0946, 0.198, 0.0858], ["C", "4e", 0.1946, 0.0585, 0.1305], ["C", "4e", 0.284, 0.1082, 0.6985], ["C", "4e", 0.3041, 0.1859, 0.1391], ["C", "4e", 0.3372, 0.5811, 0.8289], ["H", "4e", 0.0131, 0.1486, 0.111], ["H", "4e", 0.0866, 0.2236, 0.9826], ["H", "4e", 0.1962, 0.5697, 0.5652], ["H", "4e", 0.3272, 0.2045, 0.0433], ["H", "4e", 0.3067, 0.1056, 0.8027], ["H", "4e", 0.3269, -0.0155, 0.6564], ["O", "4e", 0.0862, 0.0568, 0.784], ["O", "4e", 0.1067, 0.6028, 0.0749], ["Se", "4e", 0.4027, 0.7349, 0.9625], ["S", "4e", 0.1314, 0.0636, 0.6639], ["S", "4e", 0.1921, 0.5508, 0.7904], ["S", "4e", 0.4197, 0.044, 0.233]], "relaxed_in": "r²SCAN+rVV10", "starting_structure": "a measured one from the Crystallography Open Database"}, "ground_state": {"method": "r²SCAN+rVV10", "program": "dft", "energy_above_hull_meV_per_atom": 236, "magnetic_order": "none"}, "notes_on_the_results": {"notes": ["By Löwdin's projections, O1's p orbital along the axis of Vzz holds 1.44 electrons, and the two across it 1.76 each on average; O2's p orbital along the axis of Vzz holds 1.45 electrons, and the two across it 1.75 each on average. These counts move charge from anions to cations, so they compare only between sites with like neighbours, and to about 0.03 electron. In our tests such counts followed large changes of a gradient, but not always those of about 10%.", "Where the asymmetry is near 1, Vzz's sign and axis say little.", "The remaining notes are on the crystal's structure and ground state.", "In our tests on crystals of molecules, so narrow a gap in r²SCAN+rVV10 was typically 25 to 40% narrower than HSE06's, which may itself be too narrow."]}, "run_times": {"this_property": ["r²SCAN+rVV10 single point with electric field gradients (68 atoms, 54 k-points): 28 s on 16 vCPUs (Intel Xeon).", "r²SCAN+rVV10 single point (68 atoms, 54 k-points): 52 s on 16 vCPUs (Intel Xeon).", "Together these used 21 vCPU-minutes."]}}